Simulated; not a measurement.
{"title": "Selective deposition: a molecule's loss from a full layer of Si(nPr)(OMe)₃ [trimethoxy(propyl)silane] on amorphous HfO₂ with 6.7 OH per nm², by H₂ [hydrogen]", "notation": "A star marks what is bound to the surface. Where an atom or a bond is called the face's, it may be the layer's.", "scope": "Only a few sorts of loss were searched, and “the by-product” is whatever leaves the layer. No other isomer of what leaves was searched.", "series": [{"series": "Selective deposition: a molecule's loss from a layer of Si(nPr)(OMe)₃ [trimethoxy(propyl)silane] on each surface, by H₂ [hydrogen]", "what_changes": "the surface"}, {"series": "Selective deposition: a molecule's loss from a layer of each inhibitor on amorphous HfO₂ with 6.7 OH per nm², by H₂ [hydrogen]", "what_changes": "the inhibitor"}, {"series": "Selective deposition: a molecule's loss from a layer of Si(nPr)(OMe)₃ [trimethoxy(propyl)silane] on amorphous HfO₂ with 6.7 OH per nm², by each co-reactant", "what_changes": "the co-reactant"}], "method": {"slab": "The slab was cut from a glass that the learned potential PET-MAD-S 1.6 quenched from the melt, and that r²SCAN+rVV10 relaxed to zero stress. Its lower part is held, and carries three split water molecules. That potential placed the water, and annealed the slab, and r²SCAN+rVV10 then chose among several forms. It carries a layer of SiC₅H₁₃O₂ from Si(nPr)(OMe)₃, held by Si–O bonds, in place of some of the face's H (Si(nPr)(OMe)₃ + H* → SiC₅H₁₃O₂* + CH₄O), with 3 in the cell, or 2.5 per nm². Learned potentials proposed that packing, and it's full by our own criterion. For each sort of loss up to three molecules were tried, from the half that the potential finds better held (or the nearest pairs, for a disulfide), and the easiest is given. A weaker one may go sooner, and the last ones later. For this record DFT relaxed all but the 49 held atoms of the slab's 165 (Hf₂₈Si₃C₁₅H₅₀O₆₉), in a periodic cell of 11.05 by 10.82 Å at 92° (1.19 nm²) that is 32.5 Å high.", "dft": "Plane-wave PAW DFT, with a cutoff of 540 eV (around which the plane waves fade out), the Γ point alone, Gaussian smearing of 0.01 eV and a dipole correction. Each gas is one molecule in a box, at the same cutoff. Structures were converged on r²SCAN+rVV10's own forces, to 0.03 eV/Å unless a doubt says otherwise, by our optimiser, in which a learned potential only chooses the next point. Each energy is then a single point with a search for lower electronic states, magnetic ones included. The values in HSE06-D3(BJ), optB88-vdW, rev-vdW-DF2 and ωB97M-V are such single points on r²SCAN+rVV10's structures, and not those methods' own minima or saddles.", "search_for_poses": "The bound state is the lowest unreacted one that the searches for reactions met, so only places near the reacting sites were tried.", "search_for_reactions": "The sorts of reaction were chosen by rule, from the molecule's groups and the face's sites. Each was searched with the potential PET-MAD (PET-MAD-S 1.6, learned from r²SCAN without spin), with D3(BJ) added, from many docked starts at a few sites of each kind, by climbing from half-made bonds and by driving them. DFT followed the likeliest paths of the likeliest sorts, going by their tops and by how firmly their products are held. A product is its own path's, and a lower one may lie at another site. A saddle has a negative curvature in DFT, and was followed down on both sides. No barrier was searched for between the gas, the bound state and a path's own start. A lower path, or another reaction altogether, may exist.", "warnings": "The optimiser's points go through the program's interface for dynamics, which can warn of a trajectory's energy whenever the search jumps to an unrelated structure. A real change of electronic state at a given structure shows against its single point, and is then listed as a doubt.", "states": "All of these are r²SCAN+rVV10's, unless a key names another method. An atom's number is its place in the cell, and a bonded neighbour is any atom within about 1.3 times the sum of the covalent radii, which at a saddle can be a mere contact. Energies count from the surface before the step, with any arriving gas far away. An imaginary wavenumber is from DFT's curvature along a direction that the optimiser's model gave, so its size is a lower limit. A slab's gap and edges are those of the whole thin slab at its k-points, surface states and underside included, so they aren't the material's own. Where a molecule has no bound empty level, its LUMO is a state of its box. The dipole is the whole cell's, and is positive where its positive end is on top. Positions are those of the molecule and the atoms that hold it, with the vacuum along +z."}, "known_errors": ["This method's transition states missed our check against measurements: r²SCAN+rVV10 put 18 of 19, mostly of small molecules on silicon and metals, lower against the gas than experiments do, and was off by 0.38 eV on average (76% of their mean size, or 3.7 decades in a rate at 250 °C), and rev-vdW-DF2 by 0.30 eV (59%). A second check judged r²SCAN+rVV10's mean errors by pass marks that we fixed beforehand. Its measurements are mostly of small molecules, and its desorptions mostly of weakly bound ones, near 200 K. The 55 free-energy barriers to desorption from metals were 22% off, mostly too high, which passes, but is no better than guessing one value for all (rev-vdW-DF2 was 30% off, mostly too low, and misses). Without Au and Ag r²SCAN+rVV10's error is 32%, which would miss. The 31 on bare oxides and graphite were 18% off, which passes (rev-vdW-DF2 was 29% off, and misses). The 20 prefactors of desorption were 1.5 decades off, mostly too high, which only just passes, but is no better than guessing one value for all. The 16 free-energy barriers to a first reaction on metals were 26% off, mostly too low, which misses (rev-vdW-DF2 was 26% off, mostly too low, and misses). The 14 free-energy barriers to a layer's decomposition on metals were 51% off, mostly too high, which misses, and is no better than guessing one value for all (rev-vdW-DF2 was 50% off, and misses). The worst was four times too high, in a perfect layer that left its fragments no free site, and 3 more layers gave no value. The 10 chances that a precursor reacts at a collision were 4.2 decades off, too high in 8, which misses, and is no better than guessing one value for all (rev-vdW-DF2 was 4.0 decades off, too high in 8, and misses). About half of those references are our estimates from the dose that saturates a face, whereas the calculation is for its best site. The 12 chances that H₂ or CH₄ reacts at a collision with a metal were 1.6 decades off, too high in 12, which passes (rev-vdW-DF2 was 1.0 decades off, too high in 10, and passes). The 43 full layers' densities were 27% off, which misses. On metals the outcome was right for 42 of 43 molecules that react on heating, and 18 of 27 that leave whole, which misses. Another 5 of its slowest cases hadn't ended. No rate was checked for a precursor of Mo, Ru or Hf, on a native oxide, or for any precursor on a layer.", "Outside the rates, energies are electronic ones, extrapolated to no smearing, with no zero-point, thermal or entropy terms and no spin–orbit coupling. They hold for this slab and coverage, and the slab's size wasn't varied for this case.", "The layer is one small, perfect patch, and its neighbours' rearranging adds noise to every energy. A molecule beside a gap, a step or an earlier loss may go much sooner. One that has made further bonds to the face or to its neighbours, which this layer leaves out, may go much later.", "These are calculated steps on ideal slabs, and no forecast of whether or where a film grows, even where the methods agree. A rule that we built on such steps called 22 of 50 published cases of selective deposition rightly (44%), where always saying “no selectivity” gets 25."], "doubts": ["This is one patch of 1.2 nm² of one glass, whose sites differ from each other and from other patches'.", "Some of these results are doubtful; see the notes after them."], "binding": {"reference": "The binding counts from another form of the surface, 0.07 eV below the prepared one in r²SCAN+rVV10, which was met in this search, so that the surface's own rearrangement isn't taken for binding. “The surface alone” below is that form, whose levels and dipole can differ from the prepared one's.", "value": {"quantity": "adsorption energy, which is negative where it binds. With its sign turned it's the barrier to desorption, if none lies in the way of adsorption", "eV": {"r²SCAN+rVV10": -0.05, "HSE06-D3(BJ)": -0.06, "optB88-vdW": -0.07, "rev-vdW-DF2": -0.05, "ωB97M-V": -0.06}, "agreement": "The slab's 5 methods with dispersion agree on the sign, and span 0.02 eV, about a value near zero."}, "held_by": "no bond or hydrogen bond, going by distances", "shortest_distances_Å": {"its H to the face's H": 2.67}, "states": {"the surface alone": {"bonded_neighbours_Å": {"C114": "H116 1.09, H117 1.09, H118 1.09, O115 1.43", "H152": "C147 1.10"}, "bader_charges_e": {"C114": 0.53, "H152": -0.04}, "gap_eV": {"r²SCAN+rVV10": 4.29, "HSE06-D3(BJ)": 4.89}, "band_edges_from_the_vacuum_eV": {"r²SCAN+rVV10": {"highest_filled": -4.88, "lowest_empty": -0.59}, "HSE06-D3(BJ)": {"highest_filled": -5.53, "lowest_empty": -0.64}}, "dipole_e_Å": 0.97}, "the free molecule": {"bonded_neighbours_Å": {"H166": "H167 0.74", "H167": "H166 0.74"}, "bader_charges_e": {"H166": 0.0, "H167": 0.0}, "homo_lumo_gap_eV": {"r²SCAN+rVV10": 10.91, "HSE06-D3(BJ)": 11.49}}, "the bound molecule": {"bonded_neighbours_Å": {"C114": "H116 1.09, H117 1.09, H118 1.09, O115 1.43", "H152": "C147 1.10", "H166": "H167 0.74", "H167": "H166 0.74"}, "bader_charges_e": {"C114": 0.53, "H152": -0.04, "H166": 0.0, "H167": 0.01, "sum over the atoms from the gas": 0.0}, "gap_eV": {"r²SCAN+rVV10": 4.29, "HSE06-D3(BJ)": 4.97}, "dipole_e_Å": 0.97}}, "vibrations": {"method": "r²SCAN+rVV10, harmonic, with imaginary wavenumbers written as negative", "moving_atoms": "H2", "zero_point_energy_less_the_reactants_eV": 0.03, "wavenumbers_per_cm": [4404, 147, 144, 119, 64, 36]}, "positions_Å": "C114 3.40 8.18 19.99; O115 3.63 8.77 18.71; H116 3.78 7.16 19.95; H117 2.34 8.16 20.23; H118 3.94 8.73 20.78; C147 3.66 4.01 20.75; H152 3.42 5.08 20.80; H166 3.16 7.06 22.92; H167 3.82 6.73 22.86"}, "reactions": [{"sort": "the group's replacement by the co-reactant", "equation": "C₅H₁₃O₃Si* + H₂ → C₅H₁₄O₃Si + H*", "outcome": "All the structures that it had calculated, on any proposed path, were then linked to their near neighbours. The top that is given is the highest structure on the lowest such chain from the whole molecule to a product of this sort, perhaps at another site. That product is the one given on the surface. Any doubts or notes on a saddle or a path are the first search's. The by-product was then taken away and the rest relaxed by DFT, with no saddle for its leaving searched for.", "doubts": ["Its top is the highest structure on the lowest way through all that DFT's search calculated, and may be no true saddle.", "Some of these results are doubtful; see the notes after them."], "reference": "Its energies count from another form of the surface, 0.07 eV below the prepared one in r²SCAN+rVV10.", "values": [{"quantity": "barrier, from the bound molecule to the approximate top", "eV": {"r²SCAN+rVV10": 1.61, "HSE06-D3(BJ)": 1.56, "optB88-vdW": 1.71, "rev-vdW-DF2": 1.62, "ωB97M-V": 1.73}, "agreement": "The slab's 5 methods with dispersion span 0.17 eV, or 11% of r²SCAN+rVV10's value."}, {"quantity": "energy of the approximate top, from the reactants apart", "eV": {"r²SCAN+rVV10": 1.56, "HSE06-D3(BJ)": 1.5, "optB88-vdW": 1.64, "rev-vdW-DF2": 1.57, "ωB97M-V": 1.67}, "agreement": "The slab's 5 methods with dispersion agree on the sign, and span 0.17 eV, or 11% of r²SCAN+rVV10's value."}, {"quantity": "reaction energy with all the products on the surface, from the reactants apart", "eV": {"r²SCAN+rVV10": 1.54, "HSE06-D3(BJ)": 1.46, "optB88-vdW": 1.62, "rev-vdW-DF2": 1.54, "ωB97M-V": 1.64}, "agreement": "The slab's 5 methods with dispersion agree on the sign, and span 0.18 eV, or 12% of r²SCAN+rVV10's value."}, {"quantity": "reaction energy with the by-product in the gas, from the reactants apart", "eV": {"r²SCAN+rVV10": 2.75, "HSE06-D3(BJ)": 2.59, "optB88-vdW": 2.9, "rev-vdW-DF2": 2.48, "ωB97M-V": 2.76}, "agreement": "The slab's 5 methods with dispersion agree on the sign, and span 0.42 eV, or 15% of r²SCAN+rVV10's value."}, {"quantity": "desorption energy of the by-product, which includes the surface's relaxation afterwards, with no barrier searched for", "eV": {"r²SCAN+rVV10": 1.21, "HSE06-D3(BJ)": 1.13, "optB88-vdW": 1.28, "rev-vdW-DF2": 0.94, "ωB97M-V": 1.12}, "agreement": "The slab's 5 methods with dispersion agree on the sign, and span 0.34 eV, or 28% of r²SCAN+rVV10's value."}], "notes": ["The search met a form of the surface 0.07 eV below the one that it began from, and energies count from the lower. A state that doesn't share that form may be too high by about as much."], "states": [{"state": "the approximate top", "lengths_Å": {"H167–O101": 1.08, "H166–Hf55": 1.95, "H166–H167": 1.14, "O141–Hf71": 2.69, "O101–Hf55": 3.01}, "bonded_neighbours_Å": {"Hf55": "H166 1.95, O70 2.06, O81 2.09, O72 2.13, O51 2.19, O96 2.21, O94 2.22", "Hf71": "O56 2.02, O98 2.05, O80 2.07, O70 2.11, O67 2.20, O61 2.34, O141 2.69", "O101": "H167 1.08, Si124 1.61", "O141": "C140 1.44, Si124 1.66, Hf71 2.69", "H166": "Hf55 1.95", "H167": "O101 1.08"}, "bader_charges_e": {"Hf55": 2.66, "Hf71": 2.73, "O101": -1.49, "O141": -1.41, "H166": -0.52, "H167": 0.53}, "gap_eV": {"r²SCAN+rVV10": 4.27, "HSE06-D3(BJ)": 5.1}, "dipole_e_Å": 0.8}, {"state": "the products together on the surface", "bonded_neighbours_Å": {"Hf55": "H166 1.92, O70 2.05, O81 2.09, O72 2.13, O96 2.19, O51 2.19, O94 2.23", "Hf71": "O56 2.02, O98 2.04, O80 2.06, O70 2.10, O67 2.19, O61 2.33", "O101": "H167 1.05, Si124 1.61", "O141": "C140 1.44, Si124 1.66", "H166": "Hf55 1.92", "H167": "O101 1.05"}, "bader_charges_e": {"Hf55": 2.66, "Hf71": 2.73, "O101": -1.49, "O141": -1.41, "H166": -0.54, "H167": 0.55}, "gap_eV": {"r²SCAN+rVV10": 4.25, "HSE06-D3(BJ)": 5.17}, "dipole_e_Å": 0.76}, {"state": "the product without its by-product", "bonded_neighbours_Å": {"Hf55": "H166 1.93, O70 2.04, O81 2.11, O72 2.14, O96 2.19, O94 2.20, O51 2.30", "Hf71": "O98 2.01, O56 2.04, O80 2.06, O70 2.10, O67 2.18, O61 2.26", "H166": "Hf55 1.93"}, "bader_charges_e": {"Hf55": 2.66, "Hf71": 2.71, "H166": -0.61}, "gap_eV": {"r²SCAN+rVV10": 4.16, "HSE06-D3(BJ)": 5.11}, "dipole_e_Å": 0.5}], "positions_Å": {"the approximate top": "O51 3.84 2.78 15.53; Hf55 4.17 4.57 16.75; O56 6.77 6.86 13.48; O61 8.26 4.68 14.81; Hf64 2.58 -0.72 14.71; O67 7.98 8.78 14.81; O70 5.87 5.37 15.92; Hf71 7.38 6.76 15.41; O72 5.38 2.98 17.49; Hf74 5.01 1.27 16.24; O80 9.44 6.85 15.55; O81 3.17 5.08 14.99; O82 3.36 -0.40 16.65; O94 3.19 6.55 17.01; O96 2.27 3.59 17.33; O98 6.17 8.01 16.48; O101 5.55 6.33 18.76; Si103 3.28 -0.54 18.24; C104 -0.67 -0.17 19.73; C105 0.42 -0.63 18.77; C106 1.75 0.06 19.09; H107 -0.67 0.92 19.81; H108 -1.67 -0.48 19.39; H109 -0.52 -0.58 20.73; H110 0.53 -1.72 18.82; H111 0.15 -0.42 17.73; H112 1.66 1.12 18.84; H113 1.94 0.04 20.17; C114 3.31 -2.59 20.02; O115 3.69 -2.04 18.76; H116 3.45 -3.66 19.98; H117 2.26 -2.38 20.23; H118 3.92 -2.17 20.82; C119 5.37 0.65 19.64; O120 4.53 0.56 18.50; H121 4.83 0.36 20.55; H122 6.24 0.01 19.51; H123 5.68 1.69 19.75; Si124 7.06 5.95 19.16; C140 8.70 7.85 18.23; O141 8.08 6.57 18.00; H166 3.98 4.78 18.68; H167 4.78 5.58 18.83", "the product without its by-product": "O51 3.85 2.78 15.52; Hf55 4.21 4.68 16.77; O56 6.74 6.88 13.46; O61 8.27 4.70 14.81; Hf64 2.57 -0.72 14.73; O67 7.95 8.76 14.82; O70 5.85 5.41 15.81; Hf71 7.43 6.72 15.37; O72 5.35 3.02 17.51; Hf74 4.98 1.29 16.24; O80 9.47 6.83 15.61; O81 3.19 5.11 14.97; O82 3.35 -0.36 16.67; O94 3.13 6.57 17.04; O96 2.35 3.71 17.38; O98 6.70 7.69 16.97; Si103 3.32 -0.53 18.26; C104 -0.61 -0.57 19.77; C105 0.57 -0.90 18.86; C106 1.80 -0.03 19.16; H107 -0.84 0.50 19.74; H108 -1.51 -1.12 19.48; H109 -0.38 -0.82 20.81; H110 0.81 -1.96 18.96; H111 0.28 -0.76 17.81; H112 1.58 1.01 18.91; H113 1.99 -0.02 20.25; C114 3.55 -2.69 19.95; O115 3.82 -2.03 18.71; H116 2.90 -3.54 19.78; H117 3.07 -2.01 20.67; H118 4.50 -3.04 20.36; C119 5.36 0.73 19.66; O120 4.55 0.59 18.50; H121 4.87 0.29 20.53; H122 6.32 0.22 19.50; H123 5.53 1.79 19.85; H166 4.97 5.46 18.37"}, "notes_on_the_results": {"doubts": ["Its top has no imaginary vibration among the atoms that were moved, so it's very flat, or needs more of the face to move.", "The path's start lies 0.77 eV above the adsorbed complex. No path up to it was converged, so a higher saddle may lie there.", "At the saddle none of the step's own bonds is clearly forming or breaking: each is either well beyond a bond's length or little changed by the unstable mode, in which H167 moves most. So it's either a very loose saddle or that of another motion on the way, such as a group's turning. Values that rest on it are this path's, and a better path may lie lower."]}}, {"sort": "the group's removal with the co-reactant", "equation": "C₅H₁₃O₂Si* + H₂ → C₅H₁₄O₂Si + H*", "reacting_bonds": {"where_the_path's_search_began": "with its hydrogen going to an O atom bonded to one Hf and one Si, for the first molecule that was tried", "bonds_to_form": ["Si124–H166", "H167–O101"], "bonds_to_break": ["H166–H167", "Si124–O101"], "bonds_free_to_break_or_stay": ["O141–Hf71"]}, "outcome": "Two saddles were found on the path.", "doubts": ["Some of these results are doubtful; see the notes after them."], "reference": "Its energies count from another form of the surface, 0.07 eV below the prepared one in r²SCAN+rVV10.", "values": [{"quantity": "barrier, from the bound molecule to the highest saddle", "eV": {"r²SCAN+rVV10": 1.96, "HSE06-D3(BJ)": 1.97, "optB88-vdW": 2.13, "rev-vdW-DF2": 2.02, "ωB97M-V": 2.11}, "agreement": "The slab's 5 methods with dispersion span 0.17 eV, or 9% of r²SCAN+rVV10's value."}, {"quantity": "energy of the highest saddle, from the reactants apart", "eV": {"r²SCAN+rVV10": 1.91, "HSE06-D3(BJ)": 1.91, "optB88-vdW": 2.06, "rev-vdW-DF2": 1.97, "ωB97M-V": 2.05}, "agreement": "The slab's 5 methods with dispersion agree on the sign, and span 0.15 eV, or 8% of r²SCAN+rVV10's value."}, {"quantity": "reaction energy with all the products on the surface, from the reactants apart", "eV": {"r²SCAN+rVV10": 1.69, "HSE06-D3(BJ)": 1.68, "optB88-vdW": 1.74, "rev-vdW-DF2": 1.72, "ωB97M-V": 1.65}, "agreement": "The slab's 5 methods with dispersion agree on the sign, and span 0.09 eV, or 5% of r²SCAN+rVV10's value."}, {"quantity": "reaction energy with the by-product in the gas, from the reactants apart", "eV": {"r²SCAN+rVV10": 2.33, "HSE06-D3(BJ)": 2.23, "optB88-vdW": 2.44, "rev-vdW-DF2": 2.06, "ωB97M-V": 2.4}, "agreement": "The slab's 5 methods with dispersion agree on the sign, and span 0.38 eV, or 16% of r²SCAN+rVV10's value."}, {"quantity": "desorption energy of the by-product, which includes the surface's relaxation afterwards, with no barrier searched for", "eV": {"r²SCAN+rVV10": 0.65, "HSE06-D3(BJ)": 0.56, "optB88-vdW": 0.7, "rev-vdW-DF2": 0.34, "ωB97M-V": 0.75}, "agreement": "The slab's 5 methods with dispersion agree on the sign, and span 0.41 eV, or 63% of r²SCAN+rVV10's value."}], "notes": ["The search met a form of the surface 0.07 eV below the one that it began from, and energies count from the lower. A state that doesn't share that form may be too high by about as much."], "states": [{"state": "saddle 1", "is": "a saddle", "energy_eV": 1.91, "lengths_Å": {"Si124–H166": 1.78, "H167–O101": 1.17, "H166–H167": 1.1, "Si124–O101": 1.7, "O141–Hf71": 2.46}, "angles_deg": {"H167–H166–Si124": 72, "O101–Si124–H166": 75, "H166–H167–O101": 138, "Si124–O101–H167": 75}, "imaginary_wavenumber_per_cm": 1208, "bonded_neighbours_Å": {"Hf71": "O56 2.04, O98 2.06, O80 2.08, O70 2.09, O67 2.20, O61 2.36, O141 2.46", "O101": "H167 1.17, Si124 1.70, Hf55 2.17", "Si124": "O136 1.70, O101 1.70, O141 1.71, H166 1.78, H167 1.79, C127 1.89", "O141": "C140 1.44, Si124 1.71, Hf71 2.46", "H166": "Si124 1.78", "H167": "O101 1.17, Si124 1.79"}, "bader_charges_e": {"Hf71": 2.74, "O101": -1.45, "Si124": 3.16, "O141": -1.39, "H166": -0.55, "H167": 0.46}, "gap_eV": {"r²SCAN+rVV10": 4.3, "HSE06-D3(BJ)": 5.4}, "dipole_e_Å": 0.67}, {"state": "the path's end", "is": "a minimum", "energy_eV": 1.69, "lengths_Å": {"Si124–H166": 1.47, "H167–O101": 0.96, "H166–H167": 2.33, "Si124–O101": 3.15, "O141–Hf71": 2.61}, "bonded_neighbours_Å": {"Hf71": "O56 2.02, O98 2.06, O80 2.08, O70 2.11, O67 2.20, O61 2.34, O141 2.61", "O101": "H167 0.96, Hf55 2.01", "Si124": "H166 1.47, O136 1.64, O141 1.67, C127 1.88", "O141": "C140 1.44, Si124 1.67, Hf71 2.61", "H166": "Si124 1.47", "H167": "O101 0.96"}, "bader_charges_e": {"Hf71": 2.73, "O101": -1.23, "Si124": 3.09, "O141": -1.41, "H166": -0.69, "H167": 0.55}, "gap_eV": {"r²SCAN+rVV10": 4.29, "HSE06-D3(BJ)": 5.11}, "dipole_e_Å": 0.84}, {"state": "the surface after the step", "is": "a minimum", "lengths_Å": {"H167–O101": 0.96}, "bonded_neighbours_Å": {"Hf71": "O98 2.02, O56 2.04, O80 2.05, O70 2.10, O67 2.18, O61 2.25", "O101": "H167 0.96, Hf55 2.02", "H167": "O101 0.96"}, "bader_charges_e": {"Hf71": 2.71, "O101": -1.25, "H167": 0.55}, "gap_eV": {"r²SCAN+rVV10": 4.28, "HSE06-D3(BJ)": 5.36}, "band_edges_from_the_vacuum_eV": {"r²SCAN+rVV10": {"highest_filled": -5.44, "lowest_empty": -1.16}, "HSE06-D3(BJ)": {"highest_filled": -6.14, "lowest_empty": -0.77}}, "dipole_e_Å": 0.6}], "notes_on_the_results": {"doubts": ["The path's start lies 0.42 eV above the adsorbed complex. No path up to it was converged, so a higher saddle may lie there."]}}], "rates": {"about": "Rates are by transition-state theory, from each named method's energies on r²SCAN+rVV10's structures, with a value for each temperature. The spread is the range of the methods' logarithms. rev-vdW-DF2 and optB88-vdW are close kin, so their agreement shows little. Gases are ideal, with their translation, rigid rotation, symmetry number and spin. Calculated vibrations are r²SCAN+rVV10's harmonic ones, of the whole molecule and of the surface's light atoms that it engages. A small imaginary one counts as real, and any under 50 cm⁻¹ is raised to that. Estimated vibrations come from a rule of ours, which turns a gas's rigid motions into soft vibrations and is fitted to calculated ones, so their prefactors are only typical ones. On 919 calculated states, most of them outside that fit, it misses the free energy's thermal part by 12% on average (about 13-fold in a rate at 280 °C), and by far more with bulky ligands, so it's shifted to match a like calculated state where there is one. Every site is taken to cover 0.2 nm², to match the calculated one, to ignore its neighbours and to trap each molecule that strikes it while it's empty. Desorption follows from that by detailed balance. “At once” marks a constant over kT/h, about 10¹³ s⁻¹, where this theory fails and no spread is given. A reaction's rate is how fast an unreacted site is converted for good, if that were its only reaction. A layer's group that leaves as a molecule counts as lost only once it's in the gas. The rate includes the wait for a molecule, so it can't exceed the collisions, and methods that all reach that limit may still differ on the barrier. Tunnelling, other conformers and a weakly bound molecule's free gliding are left out, so the spread isn't the whole error. These are single steps on an ideal face, and not rates of growth.", "celsius": [150, 250, 350, 450], "gas_pressure_Pa": 10, "log10_collisions_with_a_site_per_second": [5.3, 5.2, 5.2, 5.1], "the_whole_molecule": {"vibrations": "calculated", "entropy_of_adsorption_J_per_mol_K_at_250_C_and_1_bar": -50, "desorption": {"log10_prefactor_per_second_at_250_C": 11.6, "log10_rate_constant_per_second": {"r²SCAN+rVV10": [12.1, 12.0, 11.9, 11.8], "rev-vdW-DF2": [12.1, 12.0, 11.9, 11.8], "optB88-vdW": [11.8, 11.8, 11.7, 11.7], "HSE06-D3(BJ)": [11.9, 11.9, 11.8, 11.8], "ωB97M-V": [11.9, 11.9, 11.8, 11.7], "spread": [0.3, 0.2, 0.2, 0.1]}}, "log10_share_of_sites_taken_if_it_did_not_react": {"r²SCAN+rVV10": [-6.8, -6.8, -6.8, -6.7], "rev-vdW-DF2": [-6.8, -6.8, -6.7, -6.7], "optB88-vdW": [-6.6, -6.6, -6.6, -6.5], "HSE06-D3(BJ)": [-6.7, -6.7, -6.6, -6.6], "ωB97M-V": [-6.7, -6.7, -6.6, -6.6], "spread": [0.2, 0.2, 0.2, 0.2]}}, "reactions": [{"equation": "C₅H₁₃O₃Si* + H₂ → C₅H₁₄O₃Si + H*", "note": "An approximate top stands in for its transition state, so its rate is rough.", "vibrations": "calculated and estimated", "over_its_transition_state_from_the_bound_molecule": {"log10_prefactor_per_second_at_250_C": 9.7, "arrhenius_activation_energy_eV_at_250_C": {"r²SCAN+rVV10": 1.66, "rev-vdW-DF2": 1.67, "optB88-vdW": 1.76, "HSE06-D3(BJ)": 1.61, "ωB97M-V": 1.78}, "log10_rate_constant_per_second": {"r²SCAN+rVV10": [-10.1, -6.3, -3.7, -1.9], "rev-vdW-DF2": [-10.2, -6.4, -3.8, -2.0], "optB88-vdW": [-11.3, -7.3, -4.5, -2.6], "HSE06-D3(BJ)": [-9.6, -5.9, -3.4, -1.6], "ωB97M-V": [-11.6, -7.5, -4.8, -2.8], "spread": [2.0, 1.6, 1.4, 1.2]}}, "log10_reverse_rate_constant_per_second": {"r²SCAN+rVV10": [12.7, 12.8, 12.9, 12.9], "rev-vdW-DF2": [12.6, 12.7, 12.8, 12.9], "optB88-vdW": [12.7, 12.8, 12.8, 12.9], "HSE06-D3(BJ)": [12.3, 12.5, 12.6, 12.7], "ωB97M-V": [12.5, 12.6, 12.7, 12.8], "spread": [0.4, 0.3, 0.3, 0.2]}, "desorption_of_its_by_product": {"log10_prefactor_per_second_at_250_C": 21.3, "arrhenius_activation_energy_eV_at_250_C": {"r²SCAN+rVV10": 1.12, "optB88-vdW": 1.19, "HSE06-D3(BJ)": 1.04, "ωB97M-V": 1.04}, "log10_rate_constant_per_second": {"r²SCAN+rVV10": [8.0, 10.5, 12.3, "at once"], "rev-vdW-DF2": [11.2, "at once", "at once", "at once"], "optB88-vdW": [7.1, 9.8, 11.7, 13.0], "HSE06-D3(BJ)": [8.9, 11.3, 12.9, "at once"], "ωB97M-V": [9.0, 11.4, 13.0, "at once"], "spread": [4.1, null, null, null]}}, "log10_chance_that_a_colliding_molecule_reacts_before_it_leaves": {"r²SCAN+rVV10": [-26.9, -20.5, -16.4, -13.9], "rev-vdW-DF2": [-23.7, -18.5, -15.8, -13.8], "optB88-vdW": [-28.6, -22.0, -17.5, -14.6], "HSE06-D3(BJ)": [-24.9, -19.0, -15.4, -13.4], "ωB97M-V": [-27.0, -20.7, -16.8, -14.5], "spread": [4.9, 3.5, 2.1, 1.2]}, "log10_rate_per_site_per_second_if_it_were_the_only_reaction": {"r²SCAN+rVV10": [-21.6, -15.3, -11.2, -8.7], "rev-vdW-DF2": [-18.4, -13.3, -10.6, -8.7], "optB88-vdW": [-23.4, -16.7, -12.3, -9.4], "HSE06-D3(BJ)": [-19.7, -13.8, -10.2, -8.3], "ωB97M-V": [-21.7, -15.5, -11.6, -9.4], "spread": [5.0, 3.4, 2.1, 1.1]}}, {"equation": "C₅H₁₃O₂Si* + H₂ → C₅H₁₄O₂Si + H*", "vibrations": "calculated", "over_its_transition_state_from_the_bound_molecule": {"log10_prefactor_per_second_at_250_C": 8.3, "arrhenius_activation_energy_eV_at_250_C": {"r²SCAN+rVV10": 1.91, "rev-vdW-DF2": 1.97, "optB88-vdW": 2.08, "HSE06-D3(BJ)": 1.92, "ωB97M-V": 2.07}, "log10_rate_constant_per_second": {"r²SCAN+rVV10": [-14.5, -10.1, -7.2, -5.1], "rev-vdW-DF2": [-15.3, -10.7, -7.7, -5.5], "optB88-vdW": [-16.6, -11.8, -8.6, -6.3], "HSE06-D3(BJ)": [-14.6, -10.2, -7.3, -5.2], "ωB97M-V": [-16.4, -11.6, -8.5, -6.2], "spread": [2.1, 1.7, 1.4, 1.2]}}, "log10_reverse_rate_constant_per_second": {"r²SCAN+rVV10": [10.2, 10.4, 10.6, 10.7], "rev-vdW-DF2": [9.9, 10.2, 10.4, 10.5], "optB88-vdW": [9.1, 9.5, 9.8, 10.0], "HSE06-D3(BJ)": [10.1, 10.4, 10.5, 10.6], "ωB97M-V": [8.1, 8.7, 9.1, 9.4], "spread": [2.1, 1.7, 1.5, 1.3]}, "desorption_of_its_by_product": {"log10_rate_constant_per_second": {"r²SCAN+rVV10": ["at once", "at once", "at once", "at once"], "rev-vdW-DF2": ["at once", "at once", "at once", "at once"], "optB88-vdW": ["at once", "at once", "at once", "at once"], "HSE06-D3(BJ)": ["at once", "at once", "at once", "at once"], "ωB97M-V": [12.6, "at once", "at once", "at once"]}}, "log10_chance_that_a_colliding_molecule_reacts_before_it_leaves": {"r²SCAN+rVV10": [-26.6, -22.1, -19.1, -16.9], "rev-vdW-DF2": [-27.3, -22.7, -19.6, -17.3], "optB88-vdW": [-28.4, -23.6, -20.3, -18.0], "HSE06-D3(BJ)": [-26.6, -22.1, -19.1, -16.9], "ωB97M-V": [-28.3, -23.5, -20.3, -17.9], "spread": [1.8, 1.5, 1.2, 1.1]}, "log10_rate_per_site_per_second_if_it_were_the_only_reaction": {"r²SCAN+rVV10": [-21.3, -16.9, -13.9, -11.8], "rev-vdW-DF2": [-22.1, -17.5, -14.4, -12.2], "optB88-vdW": [-23.1, -18.4, -15.2, -12.8], "HSE06-D3(BJ)": [-21.3, -16.9, -13.9, -11.8], "ωB97M-V": [-23.0, -18.3, -15.1, -12.8], "spread": [1.8, 1.5, 1.3, 1.0]}}]}, "notes_on_the_results": {"doubts": ["The layer is crowded, in that its weakest molecule gains 0.5 eV less than a lone one in r²SCAN+rVV10. Any one molecule's loss can relieve that, so a fast loss may only thin the layer."]}, "run_times": ["r²SCAN+rVV10 relaxation, with the learned potential PET-MAD choosing the steps, 16 runs (144 to 167 atoms): 70 to 465 s each on 16 vCPUs (AMD EPYC, Intel Xeon).", "r²SCAN+rVV10 single point, with a search for lower electronic states, 25 runs (144 to 167 atoms): 118 to 458 s each on 16 vCPUs (AMD EPYC, Intel Xeon).", "r²SCAN+rVV10 relaxation of a molecule in the DFT code, with the learned potential PET-MAD choosing the steps, 3 runs (2 to 23 atoms): 13 to 126 s each on 8 vCPUs (AMD EPYC, Intel Xeon).", "r²SCAN+rVV10 single point of a molecule in the DFT code, with a search for lower electronic states, 3 runs (2 to 23 atoms): 18 to 69 s each on 8 vCPUs (AMD EPYC).", "search for the step's paths with the learned potential PET-MAD and D3(BJ), 2 runs (167 atoms): 4,772 to 6,541 s each on 32 vCPUs (AMD EPYC).", "r²SCAN+rVV10 search for saddles and their ends in the DFT code, with the learned potential PET-MAD choosing the steps, 2 runs (167 atoms): 1,729 to 10,795 s each on 16 vCPUs (AMD EPYC, Intel Xeon).", "anneals by molecular dynamics, and relaxations with a learned potential, and not DFT, 2 runs (144 to 145 atoms): 37 to 43 s each on one shared H100.", "rev-vdW-DF2 single point of a molecule in the DFT code, with a search for lower electronic states, 3 runs (2 to 23 atoms): 10 to 39 s each on 8 vCPUs (AMD EPYC).", "optB88-vdW single point of a molecule in the DFT code, with a search for lower electronic states, 3 runs (2 to 23 atoms): 10 to 42 s each on 8 vCPUs (AMD EPYC).", "HSE06-D3(BJ) single point of a molecule in the DFT code, with a search for lower electronic states (2 atoms): 9 s on 8 vCPUs (AMD EPYC).", "ωB97M-V single point of a molecule in the DFT code, with a search for lower electronic states (2 atoms): 25 s on 8 vCPUs (AMD EPYC).", "HSE06-D3(BJ) single point of a molecule in the DFT code, with a search for lower electronic states (22 atoms): 10 s on one H200.", "ωB97M-V single point of a molecule in the DFT code, with a search for lower electronic states (22 atoms): 14 s on one H200.", "rev-vdW-DF2 single point, with a search for lower electronic states, 5 runs (144 to 167 atoms): 64 to 124 s each on 16 vCPUs (AMD EPYC, Intel Xeon).", "optB88-vdW single point, with a search for lower electronic states, 5 runs (144 to 167 atoms): 65 to 132 s each on 16 vCPUs (AMD EPYC, Intel Xeon).", "HSE06-D3(BJ) single point, with a search for lower electronic states (165 atoms): 19 s on one H200.", "ωB97M-V single point, with a search for lower electronic states (165 atoms): 45 s on one H200.", "rev-vdW-DF2 single points on 5 structures in the DFT code, with a search for lower electronic states (167 atoms): 298 s on 16 vCPUs (AMD EPYC).", "optB88-vdW single points on 5 structures in the DFT code, with a search for lower electronic states (167 atoms): 482 s on 16 vCPUs (AMD EPYC).", "HSE06-D3(BJ) single points on 5 structures in the DFT code, with a search for lower electronic states (167 atoms): 94 s on one H200.", "ωB97M-V single points on 5 structures in the DFT code, with a search for lower electronic states (167 atoms): 218 s on one H200.", "HSE06-D3(BJ) single point of a molecule in the DFT code, with a search for lower electronic states (23 atoms): 28 s on 16 vCPUs (AMD EPYC).", "ωB97M-V single point of a molecule in the DFT code, with a search for lower electronic states (23 atoms): 70 s on 16 vCPUs (AMD EPYC).", "HSE06-D3(BJ) single point, with a search for lower electronic states, 4 runs (144 to 167 atoms): 514 to 657 s each on 16 vCPUs (AMD EPYC).", "ωB97M-V single point, with a search for lower electronic states, 4 runs (144 to 167 atoms): 1,684 to 4,595 s each on 16 vCPUs (AMD EPYC, Intel Xeon).", "rev-vdW-DF2 single points on 4 structures in the DFT code, with a search for lower electronic states (167 atoms): 250 s on 16 vCPUs (AMD EPYC).", "optB88-vdW single points on 4 structures in the DFT code, with a search for lower electronic states (167 atoms): 330 s on 16 vCPUs (AMD EPYC).", "HSE06-D3(BJ) single points on 4 structures in the DFT code, with a search for lower electronic states (167 atoms): 4,834 s on 16 vCPUs (Intel Xeon).", "ωB97M-V single points on 4 structures in the DFT code, with a search for lower electronic states (167 atoms): 6,783 s on 16 vCPUs (AMD EPYC).", "r²SCAN+rVV10 force constants by finite differences in the DFT code, 23 runs (144 to 167 atoms): 93 to 5,258 s each on 16 vCPUs (AMD EPYC, Intel Xeon).", "r²SCAN+rVV10 force constants by finite differences in the DFT code, 3 runs (2 to 23 atoms): 25 to 2,690 s each on 8 vCPUs (AMD EPYC, Intel Xeon)."]}